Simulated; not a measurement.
{"formula": "Ag6AmF12", "space_group": "P-1", "property": "orbital make-up of the electronic states", "method": {"name": "r²SCAN, with Löwdin's projections of the states", "program": "our DFT code", "known_error": "In our tests on 61 crystals, our DFT code and VASP agreed within 0.05 eV on a centre and 1 point on a share nine times in ten, but another choice of orbitals often changes a share by 10 to 60% of itself, and typically moves a centre by 0.1 eV, or by 0.3 for an early metal's d and 0.7 for a metal's p."}, "notes": ["Our DFT code projects the states on free atoms' orbitals, made orthogonal by Löwdin's method, and our own script averages over energy, so counts and shares are approximate.", "A shell's centre is the mean energy of the middle 80% of its filled states, over all its element's atoms, and its marks are the means around their 10% and 90% points. Its count includes its share of the bonds, so a formally empty shell has one too.", "What a shell has below the lowest energy that is counted, as in the 2s bands of N, O and F, is left out, so its count can be short.", "Energies are from the valence-band top, and states are counted down to −12 eV. A shell may have gaps between its marks, so its centre is a mean and needn't be a level. Weight in a distant band can pull a mark far out, and the centre too.", "In reality the 5f states of Am are much changed by spin–orbit coupling and by correlation, which are left out, so their figures are only a rough guide.", "The shares of the highest filled and the lowest empty state are means over any states that are degenerate with them. Those within 0.3 eV can differ, since a flatter band nearby can outweigh that state.", "The rest of the states lies in shells that aren't named, such as most elements' outer s, or in no orbital, as between the atoms. Most metals' empty p shells aren't projected on, so their neighbours' counts and shares take in part of that weight.", "The d shell of Am is wide enough to take in part of the neighbours' states, so its weight in the filled states can be too high.", "The remaining notes are on the crystal's structure and ground state.", "Nearly all the compounds of Am from which the hull is built are copies of like elements' compounds, so a missing competing phase is likelier than usual.", "A partly filled 5f shell has several states in r²SCAN, and a calculation can end in one that is up to 0.1 eV per atom above the lowest, with another gap and another ranking of the magnetic orders. An order of the 5f electrons can distort a crystal far more here than it really does: in our tests it strained a cubic one by 3.5%. In our tests against measurement, r²SCAN bound trivalent americium too weakly, by about 0.8 eV for each Am atom, and tetravalent by 0.4. So it can make americium divalent where it really isn't.", "The ground state's moments on americium are the spins alone, without the orbital moments that spin–orbit coupling brings. In trivalent americium, the usual kind, the orbital moment cancels the spin, so americium may really have no moment.", "r²SCAN puts the filled 5f levels of americium too high and the empty ones too low, so the real gap may be much wider than r²SCAN's, as it was by 1.5 to 2 eV in our tests of three dioxides.", "r²SCAN can choose the wrong magnetic order, or give one to a crystal that really has none."], "caution": "The crystal's structure or ground state is in some doubt; see the notes after the results.", "structure": {"cell": {"a": 6.75, "b": 6.771, "c": 6.923, "alpha": 100.95, "beta": 101.02, "gamma": 97.53}, "sites": [["Ag", "2i", 0.1398, 0.3134, 0.5957], ["Ag", "2i", 0.3321, 0.6038, 0.1471], ["Ag", "2i", 0.3916, 0.8449, 0.6627], ["Am", "1a", 0, 0, 0], ["F", "2i", 0.0319, 0.9146, 0.6783], ["F", "2i", 0.0888, 0.3051, 0.979], ["F", "2i", 0.1481, 0.5965, 0.3938], ["F", "2i", 0.3145, 0.9755, 0.0931], ["F", "2i", 0.3492, 0.5629, 0.8127], ["F", "2i", 0.403, 0.1778, 0.5899]], "relaxed_in": "r²SCAN", "starting_structure": "a guess, made by putting other elements into another crystal's structure, with its cell estimated from like compounds, by learned potentials and a fit to DFT's volumes"}, "values": {"filled_shells": {"Ag 4d": {"electrons_per_atom": 9.7, "centre_eV": -1.52, "lower_mark_eV": -4.3, "upper_mark_eV": -0.4}, "Am 6d": {"electrons_per_atom": 1.1, "centre_eV": -4.99, "lower_mark_eV": -5.6, "upper_mark_eV": -3.5}, "Am 5f": {"electrons_per_atom": 5.8, "centre_eV": -1.58, "lower_mark_eV": -4.4, "upper_mark_eV": -0.8}, "F 2p": {"electrons_per_atom": 5.6, "centre_eV": -4.12, "lower_mark_eV": -5.4, "upper_mark_eV": -1.9}}, "shares_within_0.3_eV_of_the_valence_band_top_percent": {"Ag 4d": 72, "F 2p": 24, "Am 5f": 2, "the rest": 2}, "shares_within_0.3_eV_of_the_conduction_band_bottom_percent": {"Ag 4d": 46, "F 2p": 30, "Am 5f": 21, "the rest": 3}, "shares_of_the_highest_filled_state_percent": {"Ag 4d": 73, "F 2p": 25, "the rest": 2}, "shares_of_the_lowest_empty_state_percent": {"Ag 4d": 64, "F 2p": 32, "Am 6d": 1, "the rest": 3}}, "ground_state": {"method": "r²SCAN", "program": "our DFT code", "energy_above_hull_meV_per_atom": 29, "magnetic_order": "antiferromagnetic", "kind_of_order_is_decided_in_this_method": false}, "notes_on_the_results": {"notes": ["The remaining notes are on the crystal's structure and ground state.", "The crystal's relaxation began in space group R-3 with 19 atoms in the primitive cell, and didn't keep that symmetry.", "The magnetic order is undecided, since the states that were compared may fill their orbitals differently.", "Against the structure on which the magnetic orders were first compared, the lowest one's relaxation strains the crystal by up to 2.7% and shifts atoms by up to 0.29 Å.", "The ground state's band edges weren't searched for again with spin–orbit coupling, so its gap with that may be too wide."]}, "run_times": {"this_property": ["Our DFT code, r²SCAN single point with density of states (38 atoms, 75 k-points, 405-point k-mesh for the density of states, spin-polarised): 5.3 min on 16 vCPUs (Intel Xeon)."]}}